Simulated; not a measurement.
{"series": "Responses to fields and strains: AlN with 8 Y on cation sites, in a cell of 48 formula units, stress-free", "what_changes": "the dopants' arrangement", "about": "These values are gathered from the members' own records, and the series may have further members that aren't given here. A pair of members is compared in the methods that have both. The methods disagree on it if two put it in opposite orders, each by more than any stated margin, and it's otherwise too close to tell if one is within that margin. Signs are counted likewise. A percentage is null where the mean size is within the margin. Agreement between methods doesn't show that they're right.", "quantities": [{"quantity": "the wurtzite phase's static permittivity along c", "methods_and_checks": ["DFT, for one domain at 0 K, from structures that the learned potential PET-MAD proposed. Each functional has its own relaxations. Against measurements, the static permittivity of stress-free cells in r²SCAN+rVV10 had errors of −35 to +15% (9 values) in AlN and its alloys."], "members": [{"member": "in quasi-random arrangement 1", "r²SCAN+rVV10": 11.35, "r²SCAN": 11.4, "PBEsol": 12.12, "LDA": 11.83, "HSE06": 11.34}, {"member": "in quasi-random arrangement 2", "r²SCAN+rVV10": 11.0, "r²SCAN": 11.04, "PBEsol": 11.77, "LDA": 11.48, "HSE06": 10.98}, {"member": "in quasi-random arrangement 3", "r²SCAN+rVV10": 11.08, "r²SCAN": 11.11, "PBEsol": 11.83, "LDA": 11.56, "HSE06": 11.04}, {"member": "in quasi-random arrangement 4", "r²SCAN+rVV10": 11.53, "r²SCAN": 11.57, "PBEsol": 12.31, "LDA": 12.01, "HSE06": 11.51}, {"member": "filling adjacent basal planes in turn", "r²SCAN+rVV10": 10.1, "r²SCAN": 10.14, "PBEsol": 10.82, "LDA": 10.57, "HSE06": 10.01}, {"member": "confined to every second basal plane", "r²SCAN+rVV10": 10.31, "r²SCAN": 10.36, "PBEsol": 11.06, "LDA": 10.79, "HSE06": 10.29}, {"member": "filling whole columns along c", "r²SCAN+rVV10": 11.01, "r²SCAN": 11.09, "PBEsol": 11.8, "LDA": 11.5, "HSE06": 11.06}], "agreement": {"margin": 0.05, "all methods": {"on_each_member's_sign": {"agree": 7, "disagree": 0}, "on_each_pair's_order": {"agree": 19, "disagree": 0, "too_close_to_tell": 2}}, "r²SCAN against r²SCAN+rVV10": {"on_each_member's_sign": {"agree": 7, "disagree": 0}, "on_each_pair's_order": {"agree": 19, "disagree": 0, "too_close_to_tell": 2}, "mean_difference": 0.0471, "mean_absolute_difference_as_percent_of_the_mean_size": 0.4, "mean_absolute_difference_in_changes_between_members_as_percent_of_their_mean_size": 2.8}, "PBEsol against r²SCAN+rVV10": {"on_each_member's_sign": {"agree": 7, "disagree": 0}, "on_each_pair's_order": {"agree": 19, "disagree": 0, "too_close_to_tell": 2}, "mean_difference": 0.761, "mean_absolute_difference_as_percent_of_the_mean_size": 7.0, "mean_absolute_difference_in_changes_between_members_as_percent_of_their_mean_size": 4.5}, "LDA against r²SCAN+rVV10": {"on_each_member's_sign": {"agree": 7, "disagree": 0}, "on_each_pair's_order": {"agree": 20, "disagree": 0, "too_close_to_tell": 1}, "mean_difference": 0.48, "mean_absolute_difference_as_percent_of_the_mean_size": 4.4, "mean_absolute_difference_in_changes_between_members_as_percent_of_their_mean_size": 0.9}, "HSE06 against r²SCAN+rVV10": {"on_each_member's_sign": {"agree": 7, "disagree": 0}, "on_each_pair's_order": {"agree": 19, "disagree": 0, "too_close_to_tell": 2}, "mean_difference": -0.0214, "mean_absolute_difference_as_percent_of_the_mean_size": 0.3, "mean_absolute_difference_in_changes_between_members_as_percent_of_their_mean_size": 7.4}}}, {"quantity": "the wurtzite phase's e33, in C/m²", "methods_and_checks": ["DFT, for one domain at 0 K, from structures that the learned potential PET-MAD proposed. Each functional has its own relaxations. Against measurements, the constants e of stress-free cells in r²SCAN+rVV10 had errors of −13 to +24% (14 values) in AlN and its alloys."], "members": [{"member": "in quasi-random arrangement 1", "r²SCAN+rVV10": 1.79, "r²SCAN": 1.74, "PBEsol": 1.91, "LDA": 1.98, "HSE06": 1.83}, {"member": "in quasi-random arrangement 2", "r²SCAN+rVV10": 1.76, "r²SCAN": 1.71, "PBEsol": 1.87, "LDA": 1.93, "HSE06": 1.79}, {"member": "in quasi-random arrangement 3", "r²SCAN+rVV10": 1.83, "r²SCAN": 1.78, "PBEsol": 1.93, "LDA": 2.0, "HSE06": 1.86}, {"member": "in quasi-random arrangement 4", "r²SCAN+rVV10": 1.94, "r²SCAN": 1.88, "PBEsol": 2.05, "LDA": 2.12, "HSE06": 1.97}, {"member": "filling adjacent basal planes in turn", "r²SCAN+rVV10": 1.32, "r²SCAN": 1.27, "PBEsol": 1.42, "LDA": 1.48, "HSE06": 1.33}, {"member": "confined to every second basal plane", "r²SCAN+rVV10": 1.59, "r²SCAN": 1.54, "PBEsol": 1.69, "LDA": 1.75, "HSE06": 1.63}, {"member": "filling whole columns along c", "r²SCAN+rVV10": 1.69, "r²SCAN": 1.65, "PBEsol": 1.82, "LDA": 1.88, "HSE06": 1.73}], "agreement": {"margin": 0.015, "all methods": {"on_each_member's_sign": {"agree": 7, "disagree": 0}, "on_each_pair's_order": {"agree": 21, "disagree": 0}}, "r²SCAN against r²SCAN+rVV10": {"on_each_member's_sign": {"agree": 7, "disagree": 0}, "on_each_pair's_order": {"agree": 21, "disagree": 0}, "mean_difference": -0.05, "mean_absolute_difference_as_percent_of_the_mean_size": 2.9, "mean_absolute_difference_in_changes_between_members_as_percent_of_their_mean_size": 2.5}, "PBEsol against r²SCAN+rVV10": {"on_each_member's_sign": {"agree": 7, "disagree": 0}, "on_each_pair's_order": {"agree": 21, "disagree": 0}, "mean_difference": 0.11, "mean_absolute_difference_as_percent_of_the_mean_size": 6.5, "mean_absolute_difference_in_changes_between_members_as_percent_of_their_mean_size": 5.7}, "LDA against r²SCAN+rVV10": {"on_each_member's_sign": {"agree": 7, "disagree": 0}, "on_each_pair's_order": {"agree": 21, "disagree": 0}, "mean_difference": 0.174, "mean_absolute_difference_as_percent_of_the_mean_size": 10.2, "mean_absolute_difference_in_changes_between_members_as_percent_of_their_mean_size": 6.6}, "HSE06 against r²SCAN+rVV10": {"on_each_member's_sign": {"agree": 7, "disagree": 0}, "on_each_pair's_order": {"agree": 21, "disagree": 0}, "mean_difference": 0.0314, "mean_absolute_difference_as_percent_of_the_mean_size": 1.8, "mean_absolute_difference_in_changes_between_members_as_percent_of_their_mean_size": 4.9}}}, {"quantity": "the wurtzite phase's d33 with its plane clamped, in pm/V", "methods_and_checks": ["DFT, for one domain at 0 K, from structures that the learned potential PET-MAD proposed. Each functional has its own relaxations. Against measurements, the constants d of stress-free cells in r²SCAN+rVV10 had errors of −22 to +28% (9 values) in AlN and its alloys."], "members": [{"member": "in quasi-random arrangement 1", "r²SCAN+rVV10": 6.15, "r²SCAN": 5.98, "PBEsol": 7.18, "LDA": 7.12, "HSE06": 6.38}, {"member": "in quasi-random arrangement 2", "r²SCAN+rVV10": 6.0, "r²SCAN": 5.84, "PBEsol": 6.97, "LDA": 6.9, "HSE06": 6.21}, {"member": "in quasi-random arrangement 3", "r²SCAN+rVV10": 6.4, "r²SCAN": 6.23, "PBEsol": 7.36, "LDA": 7.29, "HSE06": 6.6}, {"member": "in quasi-random arrangement 4", "r²SCAN+rVV10": 7.04, "r²SCAN": 6.83, "PBEsol": 8.15, "LDA": 8.06, "HSE06": 7.25}, {"member": "filling adjacent basal planes in turn", "r²SCAN+rVV10": 4.25, "r²SCAN": 4.1, "PBEsol": 4.95, "LDA": 4.91, "HSE06": 4.33}, {"member": "confined to every second basal plane", "r²SCAN+rVV10": 5.25, "r²SCAN": 5.1, "PBEsol": 6.11, "LDA": 6.05, "HSE06": 5.46}, {"member": "filling whole columns along c", "r²SCAN+rVV10": 5.22, "r²SCAN": 5.11, "PBEsol": 6.2, "LDA": 6.07, "HSE06": 5.45}], "agreement": {"margin": 0.05, "all methods": {"on_each_member's_sign": {"agree": 7, "disagree": 0}, "on_each_pair's_order": {"agree": 20, "disagree": 0, "too_close_to_tell": 1}}, "r²SCAN against r²SCAN+rVV10": {"on_each_member's_sign": {"agree": 7, "disagree": 0}, "on_each_pair's_order": {"agree": 20, "disagree": 0, "too_close_to_tell": 1}, "mean_difference": -0.16, "mean_absolute_difference_as_percent_of_the_mean_size": 2.8, "mean_absolute_difference_in_changes_between_members_as_percent_of_their_mean_size": 3.1}, "PBEsol against r²SCAN+rVV10": {"on_each_member's_sign": {"agree": 7, "disagree": 0}, "on_each_pair's_order": {"agree": 20, "disagree": 0, "too_close_to_tell": 1}, "mean_difference": 0.944, "mean_absolute_difference_as_percent_of_the_mean_size": 16.4, "mean_absolute_difference_in_changes_between_members_as_percent_of_their_mean_size": 13.7}, "LDA against r²SCAN+rVV10": {"on_each_member's_sign": {"agree": 7, "disagree": 0}, "on_each_pair's_order": {"agree": 20, "disagree": 0, "too_close_to_tell": 1}, "mean_difference": 0.87, "mean_absolute_difference_as_percent_of_the_mean_size": 15.1, "mean_absolute_difference_in_changes_between_members_as_percent_of_their_mean_size": 12.6}, "HSE06 against r²SCAN+rVV10": {"on_each_member's_sign": {"agree": 7, "disagree": 0}, "on_each_pair's_order": {"agree": 20, "disagree": 0, "too_close_to_tell": 1}, "mean_difference": 0.196, "mean_absolute_difference_as_percent_of_the_mean_size": 3.4, "mean_absolute_difference_in_changes_between_members_as_percent_of_their_mean_size": 4.4}}}, {"quantity": "the wurtzite phase's thickness coupling kt², in %", "methods_and_checks": ["DFT, for one domain at 0 K, from structures that the learned potential PET-MAD proposed. Each functional has its own relaxations. Against measurements, the coupling of stress-free cells in r²SCAN+rVV10 had errors of −4 to +94% (7 values) in AlN and its alloys."], "members": [{"member": "in quasi-random arrangement 1", "r²SCAN+rVV10": 9.9, "r²SCAN": 9.3, "PBEsol": 11.3, "LDA": 11.8, "HSE06": 10.4}, {"member": "in quasi-random arrangement 2", "r²SCAN+rVV10": 9.8, "r²SCAN": 9.3, "PBEsol": 11.1, "LDA": 11.6, "HSE06": 10.3}, {"member": "in quasi-random arrangement 3", "r²SCAN+rVV10": 10.7, "r²SCAN": 10.1, "PBEsol": 11.9, "LDA": 12.5, "HSE06": 11.2}, {"member": "in quasi-random arrangement 4", "r²SCAN+rVV10": 11.8, "r²SCAN": 11.1, "PBEsol": 13.3, "LDA": 13.9, "HSE06": 12.3}, {"member": "filling adjacent basal planes in turn", "r²SCAN+rVV10": 5.9, "r²SCAN": 5.5, "PBEsol": 6.8, "LDA": 7.2, "HSE06": 6.1}, {"member": "confined to every second basal plane", "r²SCAN+rVV10": 8.3, "r²SCAN": 7.9, "PBEsol": 9.5, "LDA": 10.0, "HSE06": 8.9}, {"member": "filling whole columns along c", "r²SCAN+rVV10": 8.3, "r²SCAN": 7.9, "PBEsol": 9.7, "LDA": 10.1, "HSE06": 8.8}], "agreement": {"margin": 0.15, "all methods": {"on_each_member's_sign": {"agree": 7, "disagree": 0}, "on_each_pair's_order": {"agree": 19, "disagree": 0, "too_close_to_tell": 2}}, "r²SCAN against r²SCAN+rVV10": {"on_each_member's_sign": {"agree": 7, "disagree": 0}, "on_each_pair's_order": {"agree": 19, "disagree": 0, "too_close_to_tell": 2}, "mean_difference": -0.514, "mean_absolute_difference_as_percent_of_the_mean_size": 5.6, "mean_absolute_difference_in_changes_between_members_as_percent_of_their_mean_size": 6.2}, "PBEsol against r²SCAN+rVV10": {"on_each_member's_sign": {"agree": 7, "disagree": 0}, "on_each_pair's_order": {"agree": 19, "disagree": 0, "too_close_to_tell": 2}, "mean_difference": 1.27, "mean_absolute_difference_as_percent_of_the_mean_size": 13.8, "mean_absolute_difference_in_changes_between_members_as_percent_of_their_mean_size": 10.0}, "LDA against r²SCAN+rVV10": {"on_each_member's_sign": {"agree": 7, "disagree": 0}, "on_each_pair's_order": {"agree": 19, "disagree": 0, "too_close_to_tell": 2}, "mean_difference": 1.77, "mean_absolute_difference_as_percent_of_the_mean_size": 19.2, "mean_absolute_difference_in_changes_between_members_as_percent_of_their_mean_size": 11.6}, "HSE06 against r²SCAN+rVV10": {"on_each_member's_sign": {"agree": 7, "disagree": 0}, "on_each_pair's_order": {"agree": 19, "disagree": 0, "too_close_to_tell": 2}, "mean_difference": 0.471, "mean_absolute_difference_as_percent_of_the_mean_size": 5.1, "mean_absolute_difference_in_changes_between_members_as_percent_of_their_mean_size": 5.0}}}, {"quantity": "the wurtzite phase's C33, in GPa", "methods_and_checks": ["DFT, for one domain at 0 K, from structures that the learned potential PET-MAD proposed. Each functional has its own relaxations. Against measurements, the stiffness of stress-free cells in r²SCAN+rVV10 had errors of −16 to +14% (19 values) in AlN and its alloys."], "members": [{"member": "in quasi-random arrangement 1", "r²SCAN+rVV10": 291.0, "r²SCAN": 291.0, "PBEsol": 265.0, "LDA": 278.0, "HSE06": 287.0}, {"member": "in quasi-random arrangement 2", "r²SCAN+rVV10": 293.0, "r²SCAN": 292.0, "PBEsol": 268.0, "LDA": 280.0, "HSE06": 289.0}, {"member": "in quasi-random arrangement 3", "r²SCAN+rVV10": 286.0, "r²SCAN": 285.0, "PBEsol": 262.0, "LDA": 274.0, "HSE06": 282.0}, {"member": "in quasi-random arrangement 4", "r²SCAN+rVV10": 275.0, "r²SCAN": 275.0, "PBEsol": 252.0, "LDA": 263.0, "HSE06": 272.0}, {"member": "filling adjacent basal planes in turn", "r²SCAN+rVV10": 311.0, "r²SCAN": 310.0, "PBEsol": 287.0, "LDA": 301.0, "HSE06": 307.0}, {"member": "confined to every second basal plane", "r²SCAN+rVV10": 302.0, "r²SCAN": 301.0, "PBEsol": 277.0, "LDA": 289.0, "HSE06": 298.0}, {"member": "filling whole columns along c", "r²SCAN+rVV10": 324.0, "r²SCAN": 322.0, "PBEsol": 294.0, "LDA": 309.0, "HSE06": 318.0}], "agreement": {"margin": 1.5, "all methods": {"on_each_member's_sign": {"agree": 7, "disagree": 0}, "on_each_pair's_order": {"agree": 20, "disagree": 0, "too_close_to_tell": 1}}, "r²SCAN against r²SCAN+rVV10": {"on_each_member's_sign": {"agree": 7, "disagree": 0}, "on_each_pair's_order": {"agree": 20, "disagree": 0, "too_close_to_tell": 1}, "mean_difference": -0.857, "mean_absolute_difference_as_percent_of_the_mean_size": 0.3, "mean_absolute_difference_in_changes_between_members_as_percent_of_their_mean_size": 3.8}, "PBEsol against r²SCAN+rVV10": {"on_each_member's_sign": {"agree": 7, "disagree": 0}, "on_each_pair's_order": {"agree": 21, "disagree": 0}, "mean_difference": -25.3, "mean_absolute_difference_as_percent_of_the_mean_size": 8.5, "mean_absolute_difference_in_changes_between_members_as_percent_of_their_mean_size": 12.5}, "LDA against r²SCAN+rVV10": {"on_each_member's_sign": {"agree": 7, "disagree": 0}, "on_each_pair's_order": {"agree": 21, "disagree": 0}, "mean_difference": -12.6, "mean_absolute_difference_as_percent_of_the_mean_size": 4.2, "mean_absolute_difference_in_changes_between_members_as_percent_of_their_mean_size": 8.7}, "HSE06 against r²SCAN+rVV10": {"on_each_member's_sign": {"agree": 7, "disagree": 0}, "on_each_pair's_order": {"agree": 21, "disagree": 0}, "mean_difference": -4.14, "mean_absolute_difference_as_percent_of_the_mean_size": 1.4, "mean_absolute_difference_in_changes_between_members_as_percent_of_their_mean_size": 4.3}}}]}